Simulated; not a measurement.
{"material": "amorphous SiO₂/largely crystalline HfO₂ with an oxide layer of 50% Sr and 50% Zr", "family": "dipole layers between amorphous silica and largely crystalline hafnia", "design": {"dopant": "Zr", "codopant": "Sr", "share": 50}, "added_cations_1e14_per_cm2": {"Sr": 3.63, "Zr": 3.63}, "method": "Learned potentials made this structure. NEP89 quenched the two films, and PET-MAD relaxed them, and then, with every mass set to 25 u, melted the middle of the stack at 5000 K, held it at 3200 K for 4.5 ps, cooled it to 1400 K in 9 ps and then to 100 K, and relaxed it. r²SCAN at 500 eV (PAW, Γ point, dipole correction) then relaxed it for up to 12 steps, towards 0.12 eV/Å. Atoms tagged 0 stayed where the potentials put them, and those tagged 2 moved as one body. The undoped stacks' and crystalline oxides' values were calculated beforehand in the DFT code, with the same PAW files. A threshold shift is the vacuum step of a blank, which is the same stack with a layer of HfO₂, less this stack's.", "check_against_measurements": "This method missed its check: for six elements, differences between mean shifts were 0.32 V off, where 0.25 was allowed and predicting no change gives 0.44. That supports a large change's direction, and not its size. The other quantities are unchecked. Measured with Sr alone, in other stacks: the most negative of five caps of unknown dose (Kirsch et al., Applied Physics Letters, 2008), whose shifts were 0.25 to 0.6 V in size (Sivasubramani et al., VLSI Symposium 2007). No measured shift was compared for Zr.", "limits": "There is no silicon channel, gate metal or fixed charge, and the layer was put at the interface by hand. The potentials have no explicit long-range electrostatics. PET-MAD's energies favour large dipoles more than r²SCAN's do, so it probably exaggerates differences between layers. The slab's free faces can set its gap. The melt's height is fixed by an assumed volume for each oxide, which the added thickness mostly repeats.", "note": "This is one small glass. Its step scatters from glass to glass by 0.6 to 1.2 V, depending on the layer, so only the mean of many is a prediction. A state's shares are as the DFT code divides it among the atoms, and another division would give other shares.", "zero_of_the_shifts": "The blank only adds HfO₂ to HfO₂, which should shift nothing, yet its vacuum step lies 0.26 ± 0.05 V from that of the stack with no layer, for an unknown cause. So the zero of these shifts is unsure by about that much, and those from the blank were mostly more negative than the measured ones.", "threshold_shift_of_all_cells_V": {"mean": -0.602, "standard_error": 0.078, "cells": 128, "mean_from_the_stack_with_no_layer": -0.338}, "r2SCAN": {"vacuum_step_hafnia_less_silica_eV": -2.706, "slab_gap_eV": 2.945, "highest_filled_state_shares": {"Si": 0.05, "O": 0.94, "Hf": 0.0, "Sr": 0.01, "Zr": 0.0}, "lowest_empty_state_shares": {"Si": 0.0, "O": 0.4, "Hf": 0.57, "Sr": 0.0, "Zr": 0.03}, "threshold_shift_V": 1.233, "largest_force_left_eV_per_angstrom": 0.113, "dopants": {"Sr": {"effective_coordination_number": 5.42, "oxygen_bond_angstrom": 2.54, "share_of_its_oxygens_on_Si": 0.71, "share_of_its_oxygens_on_Hf": 0.43}, "Zr": {"effective_coordination_number": 5.48, "oxygen_bond_angstrom": 2.083, "share_of_its_oxygens_on_Si": 0.26, "share_of_its_oxygens_on_Hf": 0.7}}, "Si_O_Si_bridges": 42, "oxygens_on_one_Si": 12, "O_O_bonds": 0}, "structure_from_the_learned_potentials": {"cell_angstrom": [10.5, 10.5, 29.0], "elements": "Si Si O O O O O Si O O Si O O O Si O O O Si O O Si Si O O O O Si O O O O Si O Si O Si O Si O O O O O Si O Si Si Si O O Si Si O O O O O O Si O O O O O Si O Si Si O Si O O O O Hf O Hf Hf Hf O O O O O O Hf Hf Hf O O O Hf Hf Hf O O O O O Hf O O O O Hf Hf O O Hf O Hf O O O Hf Hf O O O Hf Hf O O Hf O Hf Hf O Hf O Hf O O O O O O O O O O O O O O O O O Sr Zr Zr O O Sr O Zr Sr O O O O Zr Sr", "tags": "00011101010000001100100100011011000111101101111110000000010110110001011022212212211211211212211211212222111122221212121212111122212211111111222211111111111111111111", "positions_angstrom": [[7.484, 8.54, 6.117], [7.099, 0.85, 6.106], [1.597, 6.34, 5.775], [5.932, 0.979, 11.949], [4.852, 6.022, 11.853], [8.103, 9.768, 11.434], [4.735, 9.194, 8.784], [1.521, 7.999, 10.989], [6.748, 2.186, 5.239], [10.216, 0.747, 11.116], [2.865, 2.581, 6.242], [6.34, 3.605, 7.35], [8.898, 7.745, 6.164], [1.711, 3.65, 5.805], [1.023, 4.974, 6.416], [5.766, 0.5, 7.005], [2.091, 4.596, 12.87], [7.403, 5.624, 12.181], [5.43, 6.338, 5.88], [4.28, 2.982, 5.602], [5.703, 3.583, 11.861], [6.027, 9.98, 8.256], [9.657, 0.68, 7.936], [0.799, 7.37, 14.801], [5.428, 6.012, 7.496], [2.886, 7.628, 7.732], [1.308, 4.886, 8.018], [2.262, 3.51, 11.747], [1.386, 6.544, 10.287], [9.919, 5.189, 6.224], [6.643, 0.173, 9.565], [8.707, 6.862, 14.144], [6.574, 5.019, 8.132], [10.076, 2.051, 8.73], [5.82, 3.424, 5.809], [1.92, 1.472, 9.831], [6.538, 10.172, 11.117], [0.716, 2.998, 11.405], [2.291, 7.215, 15.411], [6.456, 7.503, 5.451], [4.558, 1.948, 9.954], [9.905, 4.963, 10.008], [7.07, 8.876, 7.665], [8.341, 8.918, 16.478], [6.056, 5.118, 11.321], [6.385, 4.95, 9.74], [7.244, 6.316, 13.692], [4.953, 2.186, 11.516], [9.527, 9.85, 10.66], [3.097, 2.569, 7.841], [2.08, 8.963, 5.645], [1.762, 10.338, 6.476], [2.645, 7.499, 6.127], [8.332, 1.097, 7.125], [2.472, 10.2, 7.92], [7.482, 9.965, 5.305], [10.321, 6.966, 8.175], [2.48, 8.924, 10.085], [4.007, 6.961, 5.438], [0.45, 5.769, 9.155], [2.302, 7.926, 12.37], [2.395, 1.121, 5.721], [9.442, 9.987, 9.032], [2.878, 3.846, 10.262], [0.201, 0.15, 6.805], [9.241, 6.435, 7.054], [7.943, 5.784, 7.745], [0.399, 1.895, 10.206], [3.154, 8.936, 8.653], [10.489, 8.612, 11.105], [3.123, 2.469, 9.403], [5.884, 4.93, 5.153], [5.636, 4.103, 21.831], [5.638, 7.604, 21.824], [8.163, 0.61, 22.025], [0.341, 7.462, 19.579], [8.16, 7.608, 22.022], [4.379, 0.603, 23.408], [0.448, 0.772, 19.656], [9.629, 4.106, 23.42], [2.909, 7.6, 22.015], [3.564, 7.46, 18.284], [4.556, 4.241, 17.661], [0.388, 0.616, 21.827], [7.261, 4.247, 18.393], [1.663, 5.872, 20.023], [4.38, 4.101, 23.413], [5.593, 4.06, 19.637], [7.834, 9.409, 18.361], [5.669, 2.355, 23.788], [8.902, 8.027, 19.353], [0.385, 4.104, 21.837], [9.629, 7.606, 23.409], [8.074, 4.185, 15.954], [0.436, 4.004, 19.744], [3.23, 2.349, 23.843], [1.282, 9.289, 20.005], [1.622, 2.351, 20.247], [0.421, 9.358, 23.771], [6.684, 9.382, 20.17], [1.797, 9.354, 22.304], [0.387, 7.602, 21.826], [2.913, 0.606, 22.017], [3.23, 9.351, 23.829], [9.663, 5.604, 19.614], [8.127, 2.212, 18.454], [5.014, 2.201, 16.99], [9.19, 0.358, 18.656], [8.479, 5.861, 23.842], [9.632, 0.607, 23.411], [5.64, 0.614, 21.829], [1.793, 2.354, 22.317], [4.244, 0.243, 17.326], [5.669, 9.354, 23.775], [6.992, 2.539, 16.538], [7.045, 5.856, 22.313], [0.713, 3.919, 16.142], [8.161, 4.107, 22.034], [8.606, 5.989, 16.778], [3.231, 5.856, 23.839], [9.611, 7.507, 15.877], [7.048, 9.358, 22.312], [1.539, 2.49, 15.396], [4.091, 9.445, 19.745], [5.113, 7.597, 19.732], [4.542, 2.317, 19.218], [4.378, 7.601, 23.403], [1.793, 5.851, 22.316], [8.482, 9.357, 23.84], [3.026, 5.479, 18.23], [0.42, 5.858, 23.787], [7.045, 2.357, 22.319], [2.613, 8.66, 16.17], [6.438, 7.68, 18.179], [6.654, 0.647, 18.173], [3.632, 6.935, 14.555], [4.316, 5.645, 19.851], [6.71, 5.946, 20.244], [1.537, 4.073, 18.079], [6.895, 2.353, 20.175], [8.481, 2.356, 23.847], [5.669, 5.855, 23.78], [0.421, 2.353, 23.79], [2.91, 4.102, 22.031], [4.377, 2.412, 15.259], [9.627, 2.504, 19.8], [4.356, 9.551, 13.905], [1.487, 0.524, 18.026], [3.444, 2.35, 12.301], [5.313, 8.554, 15.796], [2.759, 9.531, 17.999], [4.367, 8.019, 12.709], [6.155, 7.466, 13.833], [0.396, 7.574, 17.619], [4.222, 4.581, 14.084], [9.688, 4.263, 14.825], [5.326, 0.547, 19.76], [2.831, 0.777, 14.374], [6.78, 5.054, 14.675], [9.532, 3.246, 17.24], [2.196, 5.749, 16.275], [5.582, 8.932, 11.375], [7.986, 6.201, 18.738], [10.191, 5.376, 12.352]]}, "structure_after_r2SCAN": {"cell_angstrom": [10.5, 10.5, 29.0], "elements": "Si Si O O O O O Si O O Si O O O Si O O O Si O O Si Si O O O O Si O O O O Si O Si O Si O Si O O O O O Si O Si Si Si O O Si Si O O O O O O Si O O O O O Si O Si Si O Si O O O O Hf O Hf Hf Hf O O O O O O Hf Hf Hf O O O Hf Hf Hf O O O O O Hf O O O O Hf Hf O O Hf O Hf O O O Hf Hf O O O Hf Hf O O Hf O Hf Hf O Hf O Hf O O O O O O O O O O O O O O O O O Sr Zr Zr O O Sr O Zr Sr O O O O Zr Sr", "tags": "00011101010000001100100100011011000111101101111110000000010110110001011022212212211211211212211211212222111122221212121212111122212211111111222211111111111111111111", "positions_angstrom": [[7.484, 8.54, 6.117], [7.099, 0.85, 6.106], [1.597, 6.34, 5.775], [5.849, 0.738, 11.962], [4.867, 5.754, 11.857], [8.119, 9.661, 11.443], [4.735, 9.194, 8.784], [1.55, 7.984, 11.002], [6.748, 2.186, 5.239], [10.156, 0.754, 11.117], [2.865, 2.581, 6.242], [6.34, 3.605, 7.35], [8.898, 7.745, 6.164], [1.711, 3.65, 5.805], [1.023, 4.974, 6.416], [5.766, 0.5, 7.005], [2.153, 4.374, 12.952], [7.431, 5.325, 12.155], [5.43, 6.338, 5.88], [4.28, 2.982, 5.602], [5.755, 3.332, 11.778], [6.027, 9.98, 8.256], [9.657, 0.68, 7.936], [0.872, 6.809, 14.694], [5.428, 6.012, 7.496], [2.886, 7.628, 7.732], [1.308, 4.886, 8.018], [2.303, 3.366, 11.755], [1.396, 6.532, 10.301], [9.919, 5.189, 6.224], [6.663, 0.1, 9.596], [8.766, 6.438, 14.112], [6.574, 5.019, 8.132], [10.076, 2.051, 8.73], [5.82, 3.424, 5.809], [1.888, 1.406, 9.826], [6.545, 9.989, 11.107], [0.737, 2.953, 11.393], [2.374, 6.698, 15.296], [6.456, 7.503, 5.451], [4.523, 1.754, 9.904], [9.931, 4.938, 10.005], [7.07, 8.876, 7.665], [8.463, 8.354, 16.421], [6.08, 4.885, 11.295], [6.389, 4.859, 9.721], [7.281, 5.959, 13.674], [4.946, 1.97, 11.453], [9.532, 9.826, 10.656], [3.097, 2.569, 7.841], [2.08, 8.963, 5.645], [1.762, 10.338, 6.476], [2.645, 7.499, 6.127], [8.332, 1.097, 7.125], [2.472, 10.2, 7.92], [7.482, 9.965, 5.305], [10.321, 6.966, 8.175], [2.5, 8.911, 10.095], [4.007, 6.961, 5.438], [0.455, 5.767, 9.151], [2.359, 7.934, 12.384], [2.395, 1.121, 5.721], [9.453, 9.979, 9.033], [2.936, 3.735, 10.291], [0.201, 0.15, 6.805], [9.241, 6.435, 7.054], [7.943, 5.784, 7.745], [0.375, 1.872, 10.193], [3.154, 8.936, 8.653], [10.543, 8.64, 11.134], [3.114, 2.373, 9.386], [5.884, 4.93, 5.153], [5.653, 3.499, 21.706], [5.656, 6.999, 21.699], [8.181, 0.006, 21.9], [0.382, 6.854, 19.492], [8.178, 7.004, 21.897], [4.397, -0.001, 23.283], [0.463, 0.193, 19.534], [9.646, 3.502, 23.295], [2.927, 6.996, 21.89], [3.626, 6.876, 18.171], [4.579, 3.662, 17.542], [0.406, 0.012, 21.702], [7.306, 3.675, 18.255], [1.717, 5.262, 19.914], [4.398, 3.497, 23.288], [5.632, 3.475, 19.505], [7.891, 8.818, 18.272], [5.687, 1.751, 23.663], [8.968, 7.436, 19.25], [0.402, 3.499, 21.712], [9.647, 7.002, 23.284], [8.082, 3.657, 15.826], [0.496, 3.422, 19.609], [3.247, 1.745, 23.718], [1.326, 8.697, 19.895], [1.648, 1.768, 20.121], [0.438, 8.754, 23.646], [6.721, 8.791, 20.056], [1.815, 8.75, 22.179], [0.404, 6.998, 21.701], [2.931, 0.002, 21.892], [3.248, 8.747, 23.704], [9.708, 5.018, 19.521], [8.148, 1.615, 18.278], [4.972, 1.651, 16.859], [9.217, -0.221, 18.57], [8.497, 5.257, 23.716], [9.65, 0.003, 23.286], [5.657, 0.009, 21.704], [1.811, 1.749, 22.192], [4.281, -0.31, 17.381], [5.686, 8.75, 23.65], [6.932, 2.014, 16.4], [7.063, 5.252, 22.188], [0.697, 3.293, 15.94], [8.178, 3.502, 21.909], [8.716, 5.414, 16.701], [3.248, 5.252, 23.714], [9.716, 6.955, 15.83], [7.065, 8.754, 22.187], [1.375, 1.795, 15.198], [4.13, 8.834, 19.675], [5.154, 7.0, 19.612], [4.571, 1.752, 19.137], [4.395, 6.997, 23.278], [1.81, 5.246, 22.191], [8.499, 8.753, 23.715], [3.052, 4.915, 18.088], [0.437, 5.254, 23.662], [7.063, 1.753, 22.194], [2.643, 8.117, 16.111], [6.502, 7.086, 18.071], [6.714, 0.024, 18.009], [3.718, 6.548, 14.426], [4.35, 5.046, 19.72], [6.746, 5.346, 20.129], [1.519, 3.54, 17.89], [6.939, 1.749, 20.03], [8.499, 1.752, 23.722], [5.686, 5.251, 23.655], [0.439, 1.749, 23.665], [2.927, 3.498, 21.906], [4.23, 1.912, 15.186], [9.668, 1.958, 19.589], [4.47, 9.209, 13.926], [1.493, -0.068, 17.923], [3.456, 2.164, 12.261], [5.357, 8.148, 15.775], [2.768, 8.938, 17.945], [4.452, 7.73, 12.668], [6.245, 7.152, 13.81], [0.526, 6.957, 17.546], [4.292, 4.188, 14.111], [9.679, 3.785, 14.683], [5.359, -0.049, 19.58], [2.776, 0.298, 13.999], [6.801, 4.684, 14.638], [9.513, 2.612, 17.008], [2.358, 5.205, 16.107], [5.64, 8.7, 11.334], [8.034, 5.612, 18.633], [10.257, 5.199, 12.342]]}, "run_times": ["melt and quench of 2 cells with the learned potential PET-MAD, 64 runs (164 atoms): 3,184 to 4,962 s each on 4 vCPUs (AMD EPYC, Intel Xeon).", "r²SCAN relaxation, 128 runs (164 atoms): 120 to 1,260 s each on 16 vCPUs (AMD EPYC, Intel Xeon).", "HSE06 single point, 4 runs (164 atoms): 461 to 1,024 s each on 16 vCPUs (AMD EPYC, Intel Xeon)."]}